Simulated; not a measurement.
{"formula": "Bi6WO12", "space_group": "R-3", "property": "point defect", "of": {"defect": "C on O's site", "site": ["O", "18f", 0.0423, 0.1704, 0.8835]}, "method": {"name": "HSE06 supercell at one k-point, with the atoms held where r²SCAN+rVV10 left them after a search in PBEsol, and corrected for its size", "program": "VASP 6.6.1, with our DFT code for the band gap and the permittivities, and pydefect 0.10.1 for the correction"}, "notes": ["Charges from +4 to −2 were calculated, in a supercell of 76 atoms whose images lie 10.4 Å apart. There, at one mean-value k-point, away from Γ, VASP relaxed 25 defect structures with PBEsol, and then, with r²SCAN+rVV10, the best at each charge that the defect held. A relaxation stops, often at its first step in the second functional, once it is predicted to gain under 4 meV more in the first or 8 meV in the second, and that gain is counted. One that runs out of steps may have up to 50 meV left. The size correction (after Kumagai and Oba) uses a static permittivity of 37 to 82 by axis. Of two sites it is on the one that is lowest at a charge of −2, by 0.06 eV in PBEsol. Its other charges were started only there, and on another site its levels may differ.", "The remaining notes are on the crystal's structure and ground state.", "Without spin–orbit coupling, a wide gap in r²SCAN+rVV10 of an oxide of Bi is typically within about 10% of the measured edge of absorption.", "With spin–orbit coupling a gap in r²SCAN+rVV10 is usually too narrow, so it needn't be nearer the real one than the gap without."], "caution": "Some of these results are doubtful; see the notes after them.", "values": {"host_band_gap_eV": 3.33, "stable_charges": [4, 3, 2, -2], "further_charges_may_be_stable": true, "transition_levels": [{"charges": "+4/+3", "above_valence_band_eV": 1.12, "below_conduction_band_eV": 2.2}, {"charges": "+3/+2", "above_valence_band_eV": 1.26, "below_conduction_band_eV": 2.07}, {"charges": "+2/-2", "above_valence_band_eV": 1.93, "below_conduction_band_eV": 1.4}]}, "structure": {"cell": {"a": 10.357, "c": 9.315}, "sites": [["Bi", "18f", 0.0474, 0.2407, 0.6582], ["W", "3a", 0, 0, 0], ["O", "18f", 0.0423, 0.1704, 0.8835], ["O", "18f", 0.0398, 0.2012, 0.3869]], "relaxed_in": "r²SCAN+rVV10", "starting_structure": "a calculated one from the Alexandria database"}, "ground_state": {"method": "r²SCAN+rVV10", "program": "our DFT code", "energy_above_hull_meV_per_atom": 16, "magnetic_order": "none"}, "notes_on_the_results": {"notes": ["VASP then ran HSE06 on seven of the defect's structures and on the perfect cell, with the atoms held. Those are the states that were stable in r²SCAN or might become so, and the hybrid hasn't tested any other charge. The valence-band top is the perfect cell's highest level, moved by r²SCAN's step from its k-point to the true top, and the gap of 3.3 eV is HSE06's by our DFT code. These values leave out spin–orbit coupling, which narrows the ground state's gap by 0.53 eV.", "As the Fermi level rises through the gap, the defect's charge goes from +4 to +3, then +2, then −2. (+4/+3) lies 1.12 eV above the valence-band top and 2.20 eV below the conduction-band bottom. (+3/+2) lies 1.26 eV above the valence-band top and 2.07 eV below the conduction-band bottom. (+2/−2) lies 1.93 eV above the valence-band top and 1.40 eV below the conduction-band bottom. It takes more than one electron at once (negative U), and there the charge +1 lies 0.27 eV higher, 0 lies 0.86 eV higher and −1 lies 0.62 eV higher.", "Counting from the valence-band top, the study from r²SCAN+rVV10's energies, in the same gap, has (+4/+3) at 1.11 eV; (+3/+2) at 1.25 eV; (+2/−2) at 1.80 eV.", "At a charge of −2, it has 1 W at 1.87 Å and 1 Bi at 2.23 Å, where O had 1 W at 1.93 Å and 1 Bi at 2.21 Å. At a charge of +2, it has 1 O at 1.27 Å and 1 W at 2.12 Å, where O had 1 W at 1.93 Å and 1 Bi at 2.21 Å (of which 1 Bi is now 3.85 Å away), and lies 1.6 Å off the site. At a charge of +3, with one unpaired electron and 60% of the atoms' spin on one C, one W and one O, it has 1 O at 1.23 Å, where O had 1 W at 1.93 Å and 1 Bi at 2.21 Å (of which 1 Bi is now 3.93 Å away and 1 W is now 2.17 Å away), and lies 1.7 Å off the site. At a charge of +4, it has 1 O at 1.19 Å, where O had 1 W at 1.93 Å and 1 Bi at 2.21 Å (of which 1 Bi is now 3.96 Å away and 1 W is now 2.31 Å away), and lies 1.8 Å off the site, and one O atom has moved 0.7 Å towards the defect's site.", "At a charge of +4, HSE06 leaves a force of 1.7 eV/Å, net of any in the perfect cell, on an atom, so that state might gain up to some tenths of an eV by relaxing.", "No charge more positive than +4 was calculated, though it may reach one, so a level may be missing. Only the nearest neighbours are listed, so longer bonds may be left out.", "The charge +3 is stable by only 0.07 eV, which is within this method's error, so it may not be stable at all. In such a compound of Bi and W, HSE06's gap may be too wide as well as too narrow, and the levels' depths err with it."], "on_the_method": {"known_error": "Only two deep acceptors' levels were checked, which were 0.06 and 0.13 eV deeper than measured."}}, "run_times": {"this_property": ["Our DFT code, r²SCAN single point, 2 runs (19 atoms): 6 s (54 k-points) and 16 s (162 k-points) on 4 vCPUs (Intel Xeon 6975P-C).", "Our DFT code, r²SCAN single point with band energies, 3 runs (19 atoms): from 12 s (54 k-points, bands at 40 k-points) to 15 s (54 k-points, bands at 47 k-points) on 4 vCPUs, summing to 39 s.", "Our DFT code, HSE06 single point with band energies (19 atoms, 54 k-points, bands at 3 k-points): 2.0 min on 16 vCPUs (AMD EPYC).", "Our DFT code, r²SCAN DFPT Γ-point phonons, permittivity and Born charges with their ground state (19 atoms, 4×4×4 k-mesh, further k-points of its own for the field's response): 67 s on 16 vCPUs (AMD EPYC).", "pydefect, finite-size charge corrections, 34 runs: 2 to 4 s each on 4 vCPUs (AMD EPYC), summing to 98 s.", "Its runs, timed or not, include those on the perfect crystal, and the semilocal search for the defect's structures."]}}